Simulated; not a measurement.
{"fragment": "CHCHCHCHC", "formula": "C5H4", "face": "Ru(10-11)", "about": "Part of a network of reactions for the thermal atomic layer deposition of Ru on itself. The slab was cut from the crystal at rev-vdW-DF2's lattice (a = 2.711, c = 4.276 Å), and is 6.5 Å thick, with its lowest 50% of atoms held. In rev-vdW-DF2 its surface energy is 10% above that of the lowest face that was tried, (0001). In rev-vdW-DF2's tests of this slab with Cl, CO and an adatom, a finer k-mesh than the energies' moved an energy of adsorption by up to 0.02 eV (1.0%), a wider cell (where the site was the same) by 0.008 eV (0.4%), and more held layers by 0.09 eV (4.8%), where the percentages are of those energies' mean size.", "method": "Plane-wave PAW DFT. rev-vdW-DF2 made the structures and vibrations, from starts that learned potentials proposed, and r²SCAN+rVV10, optB88-vdW and RPBE are single points on those structures. optB88-vdW is close kin to rev-vdW-DF2, so their agreement shows little, and RPBE has no dispersion, so it binds large fragments too weakly. A star marks what is adsorbed. Each fragment is alone in its cell on a clean face, where a film that grows is crowded and rough. Energies are electronic, with no zero-point energy unless they say so. The slab is Ru56, with its lowest 28 atoms held, in a cell of 0.93 nm² by 22.5 Å, with a dipole correction. Its k-mesh is 2×2 shifted for structures and 3×3 for energies, which are extrapolated from a Gaussian smearing of 0.2 eV. Each energy had a search for lower electronic states. rev-vdW-DF2's also tested for a magnet, and the other methods have spin only where it found one. Free molecules and solids were relaxed in rev-vdW-DF2 too, in cells and meshes of their own, and each method has one cutoff for them and the slab. Atoms count as bonded within 1.22 times the sum of their covalent radii plus 0.1 Å, and hollows of different stacking aren't told apart. Wavenumbers are with the slab held still, so by the reduced mass the stretch of a bond to one of its atoms is too low, by up to about half where that atom is much the lighter.", "search": "The learned potential PET-MAD relaxed 112 starts, which were made by docking it at random sites. It then tried 96 changes to the lowest. Another learned potential relaxed 144 more starts. DFT relaxed 5 of the proposed structures.", "known_errors": ["Against 9 binding energies of H, O and small molecules on Ru, Rh and Ir, derived from measurements, the mean absolute error was 0.33 eV (29% of the mean size) in rev-vdW-DF2, 0.49 (43%) in r²SCAN+rVV10, 0.33 (29%) in optB88-vdW and 0.29 (25%) in RPBE. In rev-vdW-DF2, all of them were too strong. RPBE's error is mostly that of NH₃ and two alkanes, which it binds too weakly or not at all. In rev-vdW-DF2, 7 differences between them of over 0.2 eV (0.61 on average) were 25% off, and 100% had the right sign. So rev-vdW-DF2 missed our pass mark (0.2 eV and 25%, with differences under 50% off and 85% right in sign). Trends between faces are barely tested. No measured case had a halogen, a precursor or a large ligand, or was on Mo or a compound.", "A random 75 early fragments were searched again, about three times as hard and from another seed. In rev-vdW-DF2 that found a state over 0.1 eV lower (3% of a mean formation energy) in 6 of them, by at most 0.8 eV. The larger ones among them had had about 50 to 65 starts on PET-MAD, where later ones have 112."], "first_starts_that_became_something_else_on_PET-MAD": {"CHCCHCHC* + H*": 4, "cyclo[CCHCHCHCH]*": 3, "CHCHCCHC* + H*": 2, "CCHCHCHC* + H*": 2, "others": 2}, "formation_energy_eV": {"reaction": "5 CH4(g) → CHCHCHCHC* + 8 H2(g)", "rev-vdW-DF2": 3.19, "r²SCAN+rVV10": 3.56, "optB88-vdW": 3.45, "RPBE": 5.18, "range": "1.99 eV, 52% of their mean size (0.37 eV without RPBE)", "signs": "agree"}, "in_rev-vdW-DF2": {"bonded": "C to 4 Ru; C to 1 Ru (×3); C to 3 Ru", "bonds_to_the_slab_Å": {"C1–Ru(s)": [2.04, 2.1, 2.24, 2.26], "C2–Ru(s)": [2.25], "C4–Ru(s)": [2.32], "C6–Ru(s)": [2.18], "C8–Ru(s)": [2.05, 2.16, 2.23]}, "own_bonds_Å": {"C1–C2": 1.42, "C2–H3": 1.1, "C2–C4": 1.44, "C4–H5": 1.09, "C4–C6": 1.46, "C6–H7": 1.1, "C6–C8": 1.44, "C8–H9": 1.14}, "bader_charge_e": -1.04, "bader_charges_e": {"C1": -0.54, "C2": -0.1, "H3": 0.05, "C4": -0.09, "H5": 0.05, "C6": -0.09, "H7": 0.05, "C8": -0.39, "H9": 0.02}, "work_function_eV": {"clean": 5.2, "with_it": 4.46}, "d_band_centre_of_the_bonded_atoms_when_clean_eV": -1.38, "largest_move_of_a_slab_atom_Å": 0.14, "wavenumbers_cm-1": "148 226 276 284 374 388 400 465 500 535 674 754 782 801 885 903 1042 1108 1161 1187 1314 1359 1363 2531 2957 3015 3052", "poses_and_their_eV_above_it_on_the_structures_mesh": [["C to 4 Ru; C to 1 Ru (×3); C to 3 Ru", 0.0], ["C to 4 Ru; C to 1 Ru (×3); C to 3 Ru", 0.14], ["C to 4 Ru; C to 1 Ru (×3); C to 2 Ru", 0.33], ["C to 4 Ru; C to 2 Ru (×2); C to 1 Ru (×2)", 0.44]], "structure_Å": "C1 0.00 0.00 0.87; C2 0.42 -0.97 1.83; H3 -0.30 -1.60 2.36; C4 1.82 -1.16 2.08; H5 2.09 -2.04 2.67; C6 2.80 -0.07 2.09; H7 3.57 -0.14 2.87; C8 2.57 1.17 1.42; H9 3.01 2.09 1.95; Ru(s) 1.31 1.24 -0.19; Ru(s) 1.31 -1.53 -0.16; Ru(s) -1.37 1.26 0.04; Ru(s) -1.40 -1.52 0.00; Ru(s) 3.61 -0.15 0.07; Ru(s) 3.53 2.64 0.03"}, "run_times": ["a search for a fragment's poses with the learned potential PET-MAD (65 atoms): 581 s on 16 vCPUs (Intel Xeon).", "relaxations with a learned potential, and not DFT (65 atoms): 15 s on one shared H100.", "rev-vdW-DF2 relaxation of a slab, 6 runs (56 to 65 atoms): 27 to 182 s each on 16 vCPUs (AMD EPYC, Intel Xeon).", "rev-vdW-DF2 single point on a slab, with a search for lower electronic states, 3 runs (56 to 65 atoms): 19 to 218 s each on 16 vCPUs (AMD EPYC).", "r²SCAN+rVV10 single point on a slab, with a search for lower electronic states, 2 runs (56 to 65 atoms): 111 to 134 s each on 16 vCPUs (AMD EPYC).", "optB88-vdW single point on a slab, with a search for lower electronic states, 2 runs (56 to 65 atoms): 42 to 45 s each on 16 vCPUs (AMD EPYC).", "RPBE single point on a slab, with a search for lower electronic states, 2 runs (56 to 65 atoms): 59 to 65 s each on 16 vCPUs (Intel Xeon).", "rev-vdW-DF2 force constants of an adsorbate by finite differences in the DFT code, 2 runs (65 atoms): 226 to 480 s each on 16 vCPUs (AMD EPYC, Intel Xeon)."]}